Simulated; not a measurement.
{"formula": "YAgTeS", "space_group": "R-3m", "property": "band gap under pressure", "method": {"name": "r²SCAN+rVV10, from cells of slightly less and more volume with the shape and atoms relaxed, at 0 K", "program": "dft", "known_error": "In our tests of r²SCAN on nine mostly stiff crystals without moments, the gap's dE/d ln V was on average 1.0 eV from the measured one and its dE/dP 7 meV per GPa, though a soft crystal's error per GPa can be many times that."}, "notes": ["The slopes leave out spin–orbit coupling, which can change them.", "The remaining notes are on the crystal's structure and ground state.", "r²SCAN+rVV10 puts Cu's and Ag's filled d levels too high, so such a compound's gap is typically 0.6 to 1.1 eV too narrow, and can close.", "With spin–orbit coupling a gap in r²SCAN+rVV10 is usually too narrow, so it needn't be nearer the real one than the gap without."], "caution": "Some of these results are doubtful; see the notes after them.", "structure": {"cell": {"a": 4.49, "c": 34.896}, "sites": [["Ag", "6c", 0, 0, 0.1886], ["Y", "6c", 0, 0, 0.3836], ["Te", "6c", 0, 0, 0.1076], ["S", "6c", 0, 0, 0.3039]], "relaxed_in": "r²SCAN+rVV10", "starting_structure": "a calculated one from the Alexandria database"}, "values": {"gap_slope_with_pressure_meV_per_GPa": 14.1, "gap_slope_with_log_volume_eV": -0.92, "least_direct_gap_slope_with_log_volume_eV": -0.75, "hydrostatic_bulk_modulus_GPa": 65.5}, "ground_state": {"method": "r²SCAN+rVV10", "program": "dft", "energy_above_hull_meV_per_atom": 28, "band_gap_eV": 1.75, "band_gap_with_spin_orbit_eV": 1.53, "magnetic_order": "none"}, "notes_on_the_results": {"notes": ["With 2% less and more volume (steps of 0.02 in ln V), and the shape and atoms relaxed, the pressure changes by +1.37 and −1.25 GPa, which is a bulk modulus of 65.5 GPa. Each 1% of volume changes a by 0.34% and c by 0.32%.", "The r²SCAN+rVV10 gap changes by +18 meV when squeezed and by −19 meV when stretched, so dE/d ln V is −0.92 eV and dE/dP is 14.1 meV per GPa.", "The least direct gap changes by +13 meV when squeezed and by −17 meV when stretched, so its dE/d ln V is −0.75 eV and its dE/dP is 11.4 meV per GPa.", "A slope of under 1 eV in the volume is within the method's error, so even its sign is unsure."]}, "run_times": {"this_property": ["r²SCAN+rVV10 relaxation in a fixed cell, 5 runs (8 atoms, 242 k-points): from 8 s (3 steps) to 13 s (5 steps) on 16 vCPUs (AMD EPYC), summing to 55 s.", "r²SCAN+rVV10 single point with band energies, 3 runs (8 atoms, 50 k-points, bands at 29 k-points): 7 to 8 s each on 4 vCPUs (AMD EPYC), summing to 22 s.", "Together these used 16 vCPU-minutes."]}}